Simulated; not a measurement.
{"fragment": "C2", "formula": "C2", "face": "TiSi(210)", "about": "Part of a network of reactions for the thermal atomic layer deposition of TiSi on itself. The slab was cut from the crystal at rev-vdW-DF2's lattice (a = 6.520, b = 3.632, c = 4.994 Å), and is 8.2 Å thick, with its lowest 56% of atoms held and Si outermost. In rev-vdW-DF2 it had the lowest surface energy of 38 endings of 9 low-index faces that aren't polar, each in its smallest cell, at chemical potentials midway between those of the film's equilibria with its two neighbouring solids. In rev-vdW-DF2's tests of this slab with Cl, CO and an adatom, a finer k-mesh than the energies' moved an energy of adsorption by up to 0.005 eV (0.3%), a wider cell (where the site was the same) by 0.006 eV (0.4%), and more held layers by 0.03 eV (1.6%), where the percentages are of those energies' mean size.", "method": "Plane-wave PAW DFT. rev-vdW-DF2 made the structures and vibrations, from starts that learned potentials proposed, and r²SCAN+rVV10, optB88-vdW and RPBE are single points on those structures. optB88-vdW is close kin to rev-vdW-DF2, so their agreement shows little, and RPBE has no dispersion, so it binds large fragments too weakly. A star marks what is adsorbed. Each fragment is alone in its cell on a clean face, where a film that grows is crowded and rough. Energies are electronic, with no zero-point energy unless they say so. The slab is Ti32Si32, with its lowest 36 atoms held, in a cell of 0.97 nm² by 22.5 Å, with a dipole correction. Its k-mesh is 2×2 shifted for structures and 3×3 shifted for energies, which are extrapolated from a Gaussian smearing of 0.2 eV. Each energy had a search for lower electronic states. rev-vdW-DF2's also tested for a magnet, and the other methods have spin only where it found one. Free molecules and solids were relaxed in rev-vdW-DF2 too, in cells and meshes of their own, and each method has one cutoff for them and the slab. Atoms count as bonded within 1.22 times the sum of their covalent radii plus 0.1 Å, and hollows of different stacking aren't told apart. Wavenumbers are with the slab held still, so by the reduced mass the stretch of a bond to one of its atoms is too low, by up to about half where that atom is much the lighter.", "search": "The learned potential PET-MAD relaxed 40 starts, which were made by docking it at random sites. It then tried 16 changes to the lowest. Another learned potential relaxed 48 more starts. DFT relaxed 3 of the proposed structures.", "known_errors": ["Against 9 binding energies of H, O and small molecules on Ru, Rh and Ir, derived from measurements, the mean absolute error was 0.33 eV (29% of the mean size) in rev-vdW-DF2, 0.49 (43%) in r²SCAN+rVV10, 0.33 (29%) in optB88-vdW and 0.29 (25%) in RPBE. In rev-vdW-DF2, all of them were too strong. RPBE's error is mostly that of NH₃ and two alkanes, which it binds too weakly or not at all. In rev-vdW-DF2, 7 differences between them of over 0.2 eV (0.61 on average) were 25% off, and 100% had the right sign. So rev-vdW-DF2 missed our pass mark (0.2 eV and 25%, with differences under 50% off and 85% right in sign). Trends between faces are barely tested. No measured case had a halogen, a precursor or a large ligand, or was on Mo or a compound.", "No measured case had B, Si, P, a bare cluster or a C–C scission, and the error in an energy of formation grows with each atom.", "A random 75 early fragments were searched again, about three times as hard and from another seed. In rev-vdW-DF2 that found a state over 0.1 eV lower (3% of a mean formation energy) in 6 of them, by at most 0.8 eV. The larger ones among them had had about 50 to 65 starts on PET-MAD, where later ones have 112."], "formation_energy_eV": {"reaction": "2 CH4(g) → C2* + 4 H2(g)", "rev-vdW-DF2": 3.48, "r²SCAN+rVV10": 3.87, "optB88-vdW": 3.48, "RPBE": 4.18, "range": "0.70 eV, 19% of their mean size (0.39 eV without RPBE)", "signs": "agree"}, "formation_energy_per_atom_eV": {"rev-vdW-DF2": 1.74, "r²SCAN+rVV10": 1.94, "optB88-vdW": 1.74, "RPBE": 2.09}, "in_rev-vdW-DF2": {"bonded": "C to 1 Si and 2 Ti (×2)", "bonds_to_the_slab_Å": {"C1–Si(s)": [2.01], "C1–Ti(s)": [2.05, 2.25], "C2–Ti(s)": [2.05, 2.26], "C2–Si(s)": [2.05]}, "own_bonds_Å": {"C1–C2": 1.33}, "bader_charge_e": -1.86, "bader_charges_e": {"C1": -0.95, "C2": -0.9}, "work_function_eV": {"clean": 4.59, "with_it": 4.82}, "d_band_centre_of_the_bonded_atoms_when_clean_eV": 1.03, "largest_move_of_a_slab_atom_Å": 0.23, "wavenumbers_cm-1": "325 410 447 467 530 1400", "poses_and_their_eV_above_it_on_the_structures_mesh": [["C to 1 Si and 2 Ti (×2)", 0.0], ["C to 1 Si and 2 Ti (×2)", 0.18], ["C to 1 Si and 2 Ti (×2)", 0.2]], "structure_Å": "C1 0.00 0.00 0.70; C2 0.60 -1.19 0.67; Si(s) -0.79 -1.04 -0.83; Ti(s) 1.66 0.15 -0.81; Ti(s) -1.15 1.39 -0.27; Ti(s) 1.04 -2.93 -0.31"}, "run_times": ["a search for a fragment's poses with the learned potential PET-MAD (66 atoms): 93 s on 16 vCPUs (AMD EPYC).", "relaxations with a learned potential, and not DFT (66 atoms): 6 s on one shared H100.", "rev-vdW-DF2 relaxation of a slab, 4 runs (64 to 66 atoms): 26 to 78 s each on 16 vCPUs (AMD EPYC, Intel Xeon).", "rev-vdW-DF2 single point on a slab, with a search for lower electronic states, 3 runs (64 to 66 atoms): 15 to 281 s each on 16 vCPUs (AMD EPYC, Intel Xeon).", "r²SCAN+rVV10 single point on a slab, with a search for lower electronic states, 2 runs (64 to 66 atoms): 273 to 333 s each on 16 vCPUs (Intel Xeon).", "optB88-vdW single point on a slab, with a search for lower electronic states, 2 runs (64 to 66 atoms): 37 to 44 s each on 16 vCPUs (AMD EPYC, Intel Xeon).", "RPBE single point on a slab, with a search for lower electronic states, 2 runs (64 to 66 atoms): 47 to 58 s each on 16 vCPUs (Intel Xeon).", "rev-vdW-DF2 force constants of an adsorbate by finite differences in the DFT code (66 atoms): 126 s on 16 vCPUs (AMD EPYC)."]}